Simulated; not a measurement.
{"material": "amorphous Ni₅₀B₃₃Mo₁₇", "nominal_atomic_percent": {"B": 33.0, "Mo": 17.0, "Ni": 50.0}, "how_its_cells_were_made": "The learned potential PET-MAD-S 1.6 cooled 6 melts of about 100 atoms (starting temperature 3000 to 3500 K) at 81 to 96 K/ps, with its pressure corrected to DFT's, to 45% of their starting temperature, and then to 300 K in a few ps. VASP, in r²SCAN at one k-point, without spin, then relaxed each glass's atoms and volume at 0 K. So fast a quench leaves more disorder than a real glass has, and the composition may really crystallise or unmix.", "cells": 6, "density": {"method": "The volume that VASP's r²SCAN gave after the learned potential's quench.", "known_error": "Against 31 measured amorphous metals it was 3% high on average, and its root-mean-square error in a change was 9%.", "g_per_cm3": 8.29}, "resistivity": {"method": "Calculated by the Kubo–Greenwood formula, in r²SCAN without spin, by our plane-wave PAW DFT code, at 500 eV on a shifted 3×3×3 mesh. The formula's delta function is broadened to a half-width of 0.1 eV at 1/e of its height. The cells' conductivities are averaged over the axes and then over the cells. The structure is VASP's relaxed one, with no thermal motion, so the temperature enters only by the Fermi function. Spin–orbit coupling, localisation beyond the cell, and a real sample's impurities, voids and surfaces are left out.", "known_error": "It narrowly missed our bar on 93 measured amorphous metals with under 40% of Mn, Fe and Co. It was about 10% low on average, and the root-mean-square error of the logarithm was 26% (32% among films), against 53% for one constant. By a split made afterwards, the 71 that are based on transition metals give 21% against 28%, with 83% of clearly different pairs in the right order, where our bar is 85%. All ten that measure over 300 µΩ cm came out at 0.4 to 0.7 of that. Only one of the 93 held nitrogen, and none was a boride or phosphide of an early transition metal.", "numerical_tests": "In tests on other cells, a 4×4×4 mesh moved seven resistivities by −2 to +7%. In PBEsol, 200 atoms moved three glasses' by about 1%, and raised a better conductor's by 19%. Our own sum on VASP's matrix elements agreed within 3% in three cells, in r²SCAN and PBEsol.", "at_300_k_microohm_cm": 161.0, "its_standard_error_over_the_cells": 5.0, "by_cell_microohm_cm": {"1": 166.0, "2": 176.0, "3": 166.0, "4": 152.0, "5": 143.0, "6": 168.0}, "at_other_broadenings_microohm_cm": {"0.05 eV": 165.0, "0.2 eV": 157.0, "0.4 eV": 151.0}, "notes_on_the_results": {"cautions": ["Among the checked alloys that were calculated at 100 to 200 µΩ cm, one constant did as well as this method (22%), so a small difference from another such alloy may not be real."]}}, "thermal_conductivity": {"method": "The electrons' part is from the same Kubo–Greenwood sums, in r²SCAN without spin, by our plane-wave PAW DFT code. The vibrations' part is by the harmonic theory of Allen and Feldman, in r²SCAN without spin, by our plane-wave PAW DFT code. That relaxed the atoms of cells 1 and 2 again, and found the force constants by perturbation theory, at 500 eV and Γ with the levels smeared by 0.2 eV. They were interpolated to 4×4×4 wavevectors, and the theory's delta function was given a standard deviation of 0.79 to 0.82 meV. The structure is frozen at every temperature. Anharmonicity and the long free paths of sound waves are left out.", "known_error": "It failed our check on 17 totals from laboratories, with a root-mean-square error of the logarithm of 44%, against 42% for a guess from one resistivity for all. Without one paper's three Fe–Sn films, whose values are indirect, those are 27 and 39%. By a split made afterwards, the seven non-magnetic ones, all bulk glasses of Zr or Pd, give 9 and 15%, but are too few to judge by. The electrons' part has the resistivity's error. In five non-magnetic glasses the vibrations' part was 0.4 to 0.8 of what the measured total leaves after the Wiedemann–Franz law. Only room temperature was compared.", "total_at_300_k_w_per_m_k": 5.38, "electrons_part_at_300_k_w_per_m_k": 4.56, "their_lorenz_number_v2_per_k2": 2.45e-08, "vibrations_part_at_300_k_w_per_m_k": 0.82, "total_by_temperature_w_per_m_k": {"100 K": 2.08, "150 K": 2.98, "200 K": 3.81, "250 K": 4.6, "300 K": 5.38, "400 K": 6.92, "500 K": 8.47, "600 K": 10.0}}, "thermopower": {"method": "The same Kubo–Greenwood sums, in r²SCAN without spin, by our plane-wave PAW DFT code.", "known_error": "It isn't converged in the mesh or the broadening, and halving or doubling that flipped its sign in about a third of 270 alloys. In three papers' nine glasses, eight of them based on Ca or Ga, its sign was right, and its root-mean-square error was 4 µV/K, against 6 for guessing zero. It didn't follow their changes with composition.", "at_300_k_microvolt_per_k": 2.1, "its_standard_error_over_the_cells": 1.0, "at_other_broadenings_microvolt_per_k": {"0.05 eV": 2.1, "0.2 eV": 1.7}}, "density_of_states": {"method": "Our sums over the same levels, in r²SCAN without spin, by our plane-wave PAW DFT code, each broadened by exp(−x²/s²) with s = 0.15 eV, and counting both spins.", "known_error": "It wasn't checked against measurements. A measured Sommerfeld coefficient is larger than the bare one, by the electrons' coupling to vibrations and spins.", "at_the_fermi_level_per_ev_and_atom": 0.58, "bare_sommerfeld_coefficient_mj_per_k2_and_mole_of_atoms": 1.4, "by_depth_below_the_fermi_level_per_ev_and_atom": {"0.5 eV": 0.88, "1 eV": 1.24, "1.5 eV": 1.42, "2 eV": 1.32, "2.5 eV": 1.3, "3 eV": 1.36, "3.5 eV": 1.23, "4 eV": 0.96, "4.5 eV": 0.83, "5 eV": 0.58, "5.5 eV": 0.42, "6 eV": 0.35, "6.5 eV": 0.3, "7 eV": 0.21, "7.5 eV": 0.11, "8 eV": 0.16}}, "thermodynamics": {"method": "Our harmonic sums over the modes of cells 1 and 2, in r²SCAN without spin, by our plane-wave PAW DFT code, at constant volume and with no part for electrons or spins.", "known_error": "They weren't checked against measurements. They leave out anharmonicity, expansion, the glass transition and the configurational entropy.", "heat_capacity_j_per_g_k": {"100 K": 0.2, "150 K": 0.288, "200 K": 0.347, "250 K": 0.387, "300 K": 0.415, "400 K": 0.449, "500 K": 0.468, "600 K": 0.479}, "vibrational_entropy_at_300_k_j_per_k_and_mole_of_atoms": 23.0, "zero_point_energy_mev_per_atom": 56.3}, "run_times": ["r²SCAN ground state and Kubo–Greenwood sums in our DFT code, 6 runs (98 to 102 atoms): 103 to 157 s each on 16 vCPUs (AMD EPYC).", "r²SCAN relaxation, perturbation theory and Allen–Feldman sums in our DFT code, 2 runs (98 to 102 atoms): 450 to 562 s each on 16 vCPUs (AMD EPYC)."]}